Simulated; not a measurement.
{"formula": "Cu2InGaSe4", "space_group": "I-42m", "property": "dielectric response", "method": {"name": "r²SCAN perturbation theory, at 0 K", "program": "dft", "known_error": "In our tests against measurements, in r²SCAN, electronic permittivities were typically 5% off (81 crystals)."}, "notes": ["The remaining notes are on the crystal's structure and ground state.", "r²SCAN puts Cu's and Ag's filled d levels too high, so such a compound's gap is typically 0.6 to 1.1 eV too narrow, and can close."], "caution": "Some of these results are doubtful; see the notes after them.", "structure": {"cell": {"a": 5.708, "c": 11.356}, "sites": [["Cu", "4d", 0, 0.5, 0.25], ["In", "2a", 0, 0, 0], ["Ga", "2b", 0, 0, 0.5], ["Se", "8i", 0.2359, 0.2359, 0.3658]], "relaxed_in": "r²SCAN", "starting_structure": "a calculated one from the Alexandria database"}, "values": {"static_permittivity": null, "electronic_permittivity": null, "ionic_permittivity": null, "refractive_index": null, "principal_refractive_indices": null, "birefringence": null, "reflectance_below_the_gap": null, "electronic_polarisability_Å3_per_formula_unit": null, "static_permittivity_tensor": null, "electronic_permittivity_tensor": null, "born_charges_e": null, "infrared_active_frequencies_cm-1": null, "permittivity_that_each_adds": null, "other_optical_frequencies_cm-1": null, "highest_polar_longitudinal_frequency_cm-1": null}, "ground_state": {"method": "r²SCAN", "program": "dft", "energy_above_hull_meV_per_atom": 5, "magnetic_order": "none"}, "notes_on_the_results": {"notes": ["The k-mesh may be coarse for the vibrations. It wasn't refined further, since a small error in their forces would change the static permittivity by under 4%.", "The numbers that follow are only as calculated, and are too unsure to count as results. In r²SCAN the least direct gap is only 0.11 eV, under our limit of 0.3 eV, below which the response to a field may not be converged.", "Electronic permittivity ε∞, with the ions held: 12.08 in the plane of a and b and 11.95 along c, with a mean of 12.04. Well below the gap and above the vibrations, the mean gives a refractive index of 3.470, and the birefringence is 0.019, with the lower index for a field along c. The least direct gap is only 0.11 eV in r²SCAN, whose gaps are usually too narrow, so the electronic permittivity and the figures that follow from it may be too large. In our tests r²SCAN's ε∞ was 7% above measurement in GaAs, but 29% in Cu₂O, whose band edge has d states.", "Born charges in e, as means over directions: Cu +1.04, In +2.92 (principal values +2.48, +3.14 and +3.14), Ga +2.65, Se −1.91 (principal values −2.86, −1.68 and −1.19).", "Static permittivity, with the ions free and the cell held: 15.4 in the plane of a and b and 13.8 along c, with a mean of 14.9. Of the 2.82 that the ions add to the mean permittivity, 0.80 comes from the vibration at 183 cm⁻¹ (kinetic energy 53% Se and 42% Cu), 0.62 from that at 225 cm⁻¹ (50% Se and 49% Ga) and 0.57 from that at 202 cm⁻¹ (66% Se and 30% In). The lowest vibration that adds 0.1 or more is at 142 cm⁻¹ (78% Cu and 15% Se), and adds 0.16. The polar vibrations' mean frequency, weighted by what each adds and taken over inverse squares, is 191 cm⁻¹. That leaves out those under 89 cm⁻¹, which together add only 0.08.", "Optical vibrations at Γ, without the longitudinal shift, in cm⁻¹: 56* (×2), 66, 77*, 89* (×2), 142*, 153* (×2), 173, 182, 183* (×2), 191, 200, 202* (×2), 217*, 225* (×2), 251*. Those marked * are infrared-active. The lowest optical vibration's kinetic energy is 35% Se, 34% Cu and 26% In, and the highest one's 58% Ga and 41% Se. With the field that a long polar wave brings, the highest frequency in any direction is 259 cm⁻¹."]}, "run_times": {"this_property": ["r²SCAN DFPT Γ-point phonons, permittivity and Born charges with their ground state (8 atoms, 200 k-points, 13×13×13 k-mesh for the density and further k-points of its own for the field's response): 2.2 min on 16 vCPUs (AMD EPYC)."]}}